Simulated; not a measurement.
{"material": "PbHf₀.₇₅Ti₀.₂₅O₃/SrSnO₃ on KTaO₃(001)", "family": "junctions of perovskite oxides", "design": {"substrate": "KTaO3", "face": "001", "first": "PbHf0.75Ti0.25O3", "second": "SrSnO3"}, "junction": "PbHf₀.₇₅Ti₀.₂₅O₃/SrSnO₃ on KTaO₃(001)", "structure": "perovskite", "substrate": "KTaO₃", "face": "(001)", "method": {"program": "dft", "version": "0.2.0 for most permittivities and relaxations of superlattices", "settings": "PAW at 520 eV. Each layer is relaxed in r²SCAN as a strained bulk crystal. Its band edges are those of a dielectric-dependent hybrid, which is PBE0 with its share of exact exchange set once to the inverse of the layer's electronic permittivity in r²SCAN. r²SCAN adds the shifts from a finer k-mesh and from spin–orbit coupling. The potentials at the atoms of an r²SCAN superlattice line up the two layers, whose middles are held while the interfaces relax, and the barriers are the mean of its two interfaces'."}, "check_against_measurements": {"summary": "The barrier for holes was compared with five measured junctions (Schafranek et al., 2011; Treske et al., 2015; Baniecki et al., 2017; Kim et al., 2019; Hoffmann et al., 2026), which are too few for a verdict. Two of the five are photoemission values that their authors think 0.3 and 0.4 eV too small, and two more junctions were left out since laboratories disagree. Its mean error was 0.58 eV in a value, more than the measured values' mean size of 0.34 eV, and 0.43 eV in a change between two junctions, which beats predicting no change (0.73 eV) only through one of the five. Two barriers calculated as 1.1 eV were measured as 0.16 and 0.30 eV, and one calculated as −0.54 eV as 0.15 eV. HSE06, which hadn't been chosen beforehand, did better on the same five, with 0.37 eV in a value and 0.16 eV in a change. The barrier for electrons did worse than predicting no change, with a mean error of 1.2 eV on six junctions, whose values were derived from valence offsets and gaps, or from tunnelling fits that their authors call underestimates (Kim et al., 2017 and 2019; Cho et al., 2021). Alloys and the gaps are unchecked.", "properties": {"barrier for holes": {"bar": "missed, with too few cases, an error in a change of 0.43 eV, against a bar of 0.35 and 0.73 for predicting no change, and an error in a value of 0.58 eV, against a bar of 0.17", "least_change_taken_as_resolved": "0.75 eV"}}, "failed": {"barrier for electrons": "an error in a change of 0.83 eV, against a bar of 0.13 and 0.27 for predicting no change"}}, "warnings": "An alloy is one small ordered cell, the interfaces are undoped, and the atoms don't vibrate. Whether a layer could be grown, or would relax its strain, separate or take another structure, is untested. Each bulk layer keeps a centre of inversion, so a ferroelectric is calculated unpolarised. The superlattice's free planes can polarise. In five junctions with a titanate, barring their moves in the plane changed the r²SCAN line-up by up to 0.05 eV. Relaxed in the DFT code's r²SCAN, eleven alloys' lattice constants lay from 0.1% below to 0.8% above the interpolated ones, so an alloy's strains can be out by that much. Two B cations in equal amounts are in rock-salt order, whose gap may be far from a random alloy's. The layers share an AO plane at one interface and a BO₂ plane at the other, and the barriers are the mean of the two. Those planes leave no charge even where the cations' valences differ, so any electron gas is left out.", "definitions": "The barrier for electrons is the second layer's conduction edge less the first's, and that for holes is the first's valence edge less the second's. Of the four methods, the last is the result, and the only one that the check against measurements speaks of. The substrate only sets the lattice in the plane. Strain is positive under tension, against a lattice that in an alloy is interpolated linearly between calculated ones.", "barriers_from_the_first_layer_into_the_second_eV": {"r²SCAN": {"electrons": -0.526, "holes": 0.758}, "HSE06": {"electrons": -0.594, "holes": 1.153}, "dielectric-dependent hybrid": {"electrons": -0.354, "holes": 1.612}, "that hybrid with spin–orbit coupling": {"electrons": -0.059, "holes": 1.604}}, "calculated_alignment": "between straddling and staggered, as one barrier is under 0.1 eV", "layers": [{"material": "PbHf₀.₇₅Ti₀.₂₅O₃", "is_an_ordered_model_of_an_alloy": true, "strains_along_the_cell_vectors_in_the_plane_percent": [-1.88, -1.88], "principal_strains_in_the_plane_percent": [-1.88, -1.88], "strain_along_the_growth_percent": 1.94, "mean_bonds_A": {"Hf–O": 2.073, "Ti–O": 1.977}, "mean_B_O_B_angles_degrees": {"in the plane": 160.2, "across the plane": 167.6}, "electronic_permittivity_r2scan": 6.2, "share_of_exact_exchange": 0.161, "orbitals_of_the_edges_r2scan": {"valence": {"O 2p": 0.753, "Pb 6s": 0.239}, "conduction": {"O 2p": 0.017, "Hf 5d": 0.195, "Ti 3d": 0.762, "Pb 6p": 0.023}}, "gap_eV": {"r²SCAN": 2.597, "HSE06": 3.198, "dielectric-dependent hybrid": 3.267, "that hybrid with spin–orbit coupling": 2.984}, "structure_before_relaxing_A": {"symbols": ["O", "O", "O", "O", "O", "O", "O", "O", "O", "O", "O", "O", "Hf", "Hf", "Hf", "Ti", "Pb", "Pb", "Pb", "Pb"], "cell": [[5.643, 0.0, 0.0], [0.0, 5.643, 0.0], [0.0, 0.0, 8.22705]], "positions": [[1.269675, 1.551825, -0.205655], [4.091175, 1.269675, 0.205655], [1.551825, 4.373325, -0.205655], [4.373325, 4.091175, 0.205655], [0.28218, 0.0, 2.056763], [2.53932, 2.8215, 2.056763], [1.269675, 1.551825, 4.31918], [4.091175, 1.269675, 3.907871], [1.551825, 4.373325, 4.31918], [4.373325, 4.091175, 3.907871], [-0.28218, 0.0, 6.170288], [3.10368, 2.8215, 6.170288], [0.0, 0.0, 0.0], [2.8215, 2.8215, 0.0], [0.0, 0.0, 4.113525], [2.8215, 2.8215, 4.113525], [2.8215, 0.0, 2.056763], [0.0, 2.8215, 2.056763], [2.8215, 0.0, 6.170288], [0.0, 2.8215, 6.170288]]}, "structure_after_relaxing_A": {"symbols": ["O", "O", "O", "O", "O", "O", "O", "O", "O", "O", "O", "O", "Hf", "Hf", "Hf", "Ti", "Pb", "Pb", "Pb", "Pb"], "cell": [[5.643, 0.0, 0.0], [0.0, 5.643, 0.0], [-0.045782, -0.016743, 8.292197]], "positions": [[1.023039, 1.737262, 8.296605], [3.900424, 1.080318, 0.176769], [1.696794, 4.545939, 8.115428], [4.574179, 3.888994, -0.004408], [0.146724, -0.164825, 2.07647], [2.650506, 2.974749, 2.118952], [1.554128, 1.321457, 4.136343], [4.279815, 1.558926, 3.965886], [1.317403, 4.067331, 4.326311], [4.04309, 4.3048, 4.155854], [5.450494, 0.148082, 6.215727], [2.946712, 2.651508, 6.173245], [0.0, -0.0, -0.0], [2.8215, 2.8215, -0.0], [-0.022891, -0.008372, 4.146098], [2.798609, 2.813128, 4.146098], [2.783535, -0.051388, 2.15053], [0.053906, 2.84498, 2.105131], [2.813683, 0.034645, 6.141667], [-0.099688, 2.781277, 6.187066]]}}, {"material": "SrSnO₃", "is_an_ordered_model_of_an_alloy": false, "strains_along_the_cell_vectors_in_the_plane_percent": [-1.4, -1.4], "principal_strains_in_the_plane_percent": [-1.4, -1.4], "strain_along_the_growth_percent": 1.14, "mean_bonds_A": {"Sn–O": 2.05}, "mean_B_O_B_angles_degrees": {"in the plane": 156.6, "across the plane": 160.6}, "electronic_permittivity_r2scan": 3.94, "share_of_exact_exchange": 0.254, "orbitals_of_the_edges_r2scan": {"valence": {"O 2p": 0.992, "Sr 4p": 0.005}, "conduction": {"O 2s": 0.244, "O 2p": 0.196, "Sn 5s": 0.459, "Sr 4s": 0.008, "Sr 5s": 0.093}}, "gap_eV": {"r²SCAN": 2.829, "HSE06": 3.758, "dielectric-dependent hybrid": 4.525, "that hybrid with spin–orbit coupling": 4.53}, "structure_before_relaxing_A": {"symbols": ["O", "O", "O", "O", "O", "O", "O", "O", "O", "O", "O", "O", "Sn", "Sn", "Sn", "Sn", "Sr", "Sr", "Sr", "Sr"], "cell": [[5.643, 0.0, 0.0], [0.0, 5.643, 0.0], [0.0, 0.0, 8.162655]], "positions": [[1.269675, 1.551825, -0.204055], [4.091175, 1.269675, 0.204055], [1.551825, 4.373325, -0.204055], [4.373325, 4.091175, 0.204055], [0.282166, 0.0, 2.040664], [2.539334, 2.8215, 2.040664], [1.269675, 1.551825, 4.285382], [4.091175, 1.269675, 3.877272], [1.551825, 4.373325, 4.285382], [4.373325, 4.091175, 3.877272], [-0.282166, 0.0, 6.121991], [3.103666, 2.8215, 6.121991], [0.0, 0.0, 0.0], [2.8215, 2.8215, 0.0], [0.0, 0.0, 4.081327], [2.8215, 2.8215, 4.081327], [2.8215, 0.0, 2.040664], [0.0, 2.8215, 2.040664], [2.8215, 0.0, 6.121991], [0.0, 2.8215, 6.121991]]}, "structure_after_relaxing_A": {"symbols": ["O", "O", "O", "O", "O", "O", "O", "O", "O", "O", "O", "O", "Sn", "Sn", "Sn", "Sn", "Sr", "Sr", "Sr", "Sr"], "cell": [[5.643, 0.0, 0.0], [0.0, 5.643, 0.0], [0.0, 0.0, 8.186192]], "positions": [[1.186741, 1.63343, 7.92044], [4.008241, 1.18807, 0.265752], [1.634759, 4.45493, 7.92044], [4.456259, 4.00957, 0.265752], [0.343443, 0.062796, 2.046548], [2.478057, 2.884296, 2.046548], [1.186741, 1.63343, 4.358848], [4.008241, 1.18807, 3.827344], [1.634759, 4.45493, 4.358848], [4.456259, 4.00957, 3.827344], [5.299557, -0.062796, 6.139644], [3.164943, 2.758704, 6.139644], [0.0, -0.0, 0.0], [2.8215, 2.8215, 0.0], [0.0, 0.0, 4.093096], [2.8215, 2.8215, 4.093096], [2.849988, -0.152127, 2.046548], [-0.028488, 2.669373, 2.046548], [2.793012, 0.152127, 6.139644], [0.028488, 2.973627, 6.139644]]}}], "superlattice": {"thicknesses_A": {"PbHf₀.₇₅Ti₀.₂₅O₃": 22.8, "SrSnO₃": 26.6}, "atoms_held": [1, 3, 6, 8, 11, 14, 17, 20, 23, 26, 29, 31, 34, 36, 39, 42, 45, 48, 51, 53, 56, 59, 63, 66, 70, 73, 76, 79, 82, 85, 89, 92, 95, 98, 102, 105, 108, 111, 115, 118], "structure_before_relaxing_A": {"symbols": ["O", "O", "O", "O", "O", "O", "O", "O", "O", "O", "O", "O", "O", "O", "O", "O", "O", "O", "O", "O", "O", "O", "O", "O", "O", "O", "O", "O", "O", "O", "O", "O", "O", "Hf", "Hf", "Hf", "Hf", "Hf", "Hf", "Hf", "Hf", "Ti", "Ti", "Ti", "Pb", "Pb", "Pb", "Pb", "Pb", "Pb", "Pb", "Pb", "Pb", "Pb", "Pb", "O", "O", "O", "O", "O", "O", "O", "O", "O", "O", "O", "O", "O", "O", "O", "O", "O", "O", "O", "O", "O", "O", "O", "O", "O", "O", "O", "O", "O", "O", "O", "O", "O", "O", "O", "O", "O", "O", "O", "Sn", "Sn", "Sn", "Sn", "Sn", "Sn", "Sn", "Sn", "Sn", "Sn", "Sn", "Sn", "Sn", "Sr", "Sr", "Sr", "Sr", "Sr", "Sr", "Sr", "Sr", "Sr", "Sr", "Sr", "Sr", "Sr"], "cell": [[5.643, 0.0, 0.0], [0.0, 5.643, 0.0], [-0.1259, -0.046043, 49.408666]], "positions": [[1.068821, 1.754005, 0.004408], [1.023039, 1.737262, 8.296605], [0.977257, 1.720519, 16.588802], [3.854642, 1.063575, 8.468966], [3.80886, 1.046832, 16.761163], [1.616676, 4.516639, 49.231897], [1.696794, 4.545939, 8.115428], [1.651012, 4.529196, 16.407625], [4.528397, 3.872251, 8.287789], [4.482615, 3.855508, 16.579986], [0.146724, 5.478175, 2.07647], [0.100942, 5.461432, 10.368667], [0.05516, 5.444689, 18.660864], [2.650506, 2.974749, 2.118952], [2.604724, 2.958006, 10.411149], [2.558942, 2.941263, 18.703346], [1.554128, 1.321457, 4.136343], [1.508346, 1.304714, 12.42854], [1.462564, 1.287971, 20.720737], [4.279815, 1.558926, 3.965886], [4.234033, 1.542183, 12.258083], [4.188251, 1.52544, 20.55028], [1.317403, 4.067331, 4.326311], [1.271621, 4.050588, 12.618508], [1.225839, 4.033845, 20.910705], [4.04309, 4.3048, 4.155854], [3.997308, 4.288057, 12.448051], [3.951526, 4.271314, 20.740248], [5.450494, 0.148082, 6.215727], [5.404712, 0.131339, 14.507924], [2.946712, 2.651508, 6.173245], [2.90093, 2.634765, 14.465442], [2.855148, 2.618022, 22.757639], [-0.0, 0.0, 0.0], [5.597218, 5.626257, 8.292197], [5.551436, 5.609514, 16.584394], [2.775718, 2.804757, 8.292197], [2.729936, 2.788014, 16.584394], [5.620109, 5.634628, 4.146098], [5.574327, 5.617885, 12.438295], [5.528545, 5.601142, 20.730492], [2.798609, 2.813128, 4.146098], [2.752827, 2.796385, 12.438295], [2.707045, 2.779642, 20.730492], [2.783535, 5.591612, 2.15053], [2.737753, 5.574869, 10.442727], [2.691971, 5.558126, 18.734924], [0.053906, 2.84498, 2.105131], [0.008124, 2.828237, 10.397328], [-0.037658, 2.811494, 18.689525], [2.813683, 0.034645, 6.141667], [2.767901, 0.017902, 14.433864], [5.543312, 2.781277, 6.187066], [5.49753, 2.764534, 14.479263], [5.451748, 2.747791, 22.77146], [1.06084, 1.587387, 24.584338], [1.06084, 1.587387, 32.77053], [1.06084, 1.587387, 40.956722], [3.88234, 1.142027, 25.115842], [3.88234, 1.142027, 33.302034], [3.88234, 1.142027, 41.488226], [4.008241, 1.18807, 0.265752], [1.508858, 4.408887, 24.584338], [1.508859, 4.408887, 32.77053], [1.508858, 4.408887, 40.956722], [4.330358, 3.963527, 25.115842], [4.330358, 3.963527, 33.302034], [4.330358, 3.963527, 41.488226], [4.456259, 4.00957, 0.265752], [0.217542, 0.016753, 26.896638], [0.217542, 0.016753, 35.08283], [0.217542, 0.016753, 43.269022], [2.352156, 2.838253, 26.896638], [2.352156, 2.838253, 35.08283], [2.352156, 2.838253, 43.269022], [1.06084, 1.587387, 29.208938], [1.06084, 1.587387, 37.39513], [1.06084, 1.587387, 45.581322], [3.88234, 1.142027, 28.677434], [3.88234, 1.142027, 36.863626], [3.88234, 1.142027, 45.049818], [1.508858, 4.408887, 29.208938], [1.508859, 4.408887, 37.39513], [1.508858, 4.408887, 45.581322], [4.330358, 3.963527, 28.677434], [4.330358, 3.963527, 36.863626], [4.330358, 3.963527, 45.049818], [5.173657, 5.534161, 22.803542], [5.173657, 5.534161, 30.989734], [5.173656, 5.534161, 39.175926], [5.173657, 5.534161, 47.362118], [3.039042, 2.712661, 30.989734], [3.039042, 2.712661, 39.175926], [3.039042, 2.712661, 47.362118], [5.5171, 5.596957, 24.85009], [5.5171, 5.596957, 33.036282], [5.5171, 5.596957, 41.222474], [2.695599, 2.775457, 24.85009], [2.695599, 2.775457, 33.036282], [2.695599, 2.775457, 41.222474], [2.8215, 2.8215, 0.0], [5.5171, 5.596957, 28.943186], [5.5171, 5.596957, 37.129378], [5.5171, 5.596957, 45.31557], [2.695599, 2.775457, 28.943186], [2.695599, 2.775457, 37.129378], [2.695599, 2.775457, 45.31557], [2.724088, 5.44483, 26.896638], [2.724088, 5.44483, 35.08283], [2.724088, 5.44483, 43.269022], [5.488612, 2.62333, 26.896638], [5.488612, 2.62333, 35.08283], [5.488612, 2.62333, 43.269022], [2.667111, 0.106084, 22.803542], [2.667111, 0.106084, 30.989734], [2.667112, 0.106084, 39.175926], [2.667111, 0.106084, 47.362118], [5.545588, 2.927584, 30.989734], [-0.097413, 2.927584, 39.175926], [-0.097413, 2.927584, 47.362118]]}, "structure_after_relaxing_A": {"symbols": ["O", "O", "O", "O", "O", "O", "O", "O", "O", "O", "O", "O", "O", "O", "O", "O", "O", "O", "O", "O", "O", "O", "O", "O", "O", "O", "O", "O", "O", "O", "O", "O", "O", "Hf", "Hf", "Hf", "Hf", "Hf", "Hf", "Hf", "Hf", "Ti", "Ti", "Ti", "Pb", "Pb", "Pb", "Pb", "Pb", "Pb", "Pb", "Pb", "Pb", "Pb", "Pb", "O", "O", "O", "O", "O", "O", "O", "O", "O", "O", "O", "O", "O", "O", "O", "O", "O", "O", "O", "O", "O", "O", "O", "O", "O", "O", "O", "O", "O", "O", "O", "O", "O", "O", "O", "O", "O", "O", "O", "Sn", "Sn", "Sn", "Sn", "Sn", "Sn", "Sn", "Sn", "Sn", "Sn", "Sn", "Sn", "Sn", "Sr", "Sr", "Sr", "Sr", "Sr", "Sr", "Sr", "Sr", "Sr", "Sr", "Sr", "Sr", "Sr"], "cell": [[5.643, 0.0, 0.0], [0.0, 5.643, 0.0], [-0.1259, -0.046043, 49.408666]], "positions": [[1.160277, 1.68274, -0.152443], [1.023039, 1.737262, 8.296605], [0.966437, 1.73418, 16.573272], [3.854642, 1.063575, 8.468966], [3.808933, 1.052217, 16.763059], [1.531859, 4.432658, 49.182089], [1.696794, 4.545939, 8.115428], [1.649073, 4.53294, 16.404713], [4.528397, 3.872251, 8.287789], [4.477102, 3.865033, 16.612858], [0.213301, 5.547938, 2.085004], [0.100942, 5.461432, 10.368667], [0.092136, 5.478727, 18.66731], [2.567537, 2.938402, 2.134371], [2.604724, 2.958006, 10.411149], [2.516913, 2.911448, 18.708272], [1.575083, 1.301344, 4.193315], [1.508346, 1.304714, 12.42854], [1.450143, 1.307475, 20.830743], [4.289515, 1.572193, 3.963968], [4.234033, 1.542183, 12.258083], [4.166852, 1.509788, 20.566951], [1.303208, 4.056881, 4.332682], [1.271621, 4.050588, 12.618508], [1.258874, 4.073473, 20.946579], [4.037615, 4.312173, 4.102687], [3.997308, 4.288057, 12.448051], [3.947124, 4.286302, 20.672647], [5.435972, 0.130847, 6.216483], [5.404712, 0.131339, 14.507924], [2.960164, 2.678103, 6.171629], [2.90093, 2.634765, 14.465442], [2.948645, 2.700429, 22.740848], [-0.014509, 0.021866, 0.006234], [5.597218, 5.626257, 8.292197], [5.553362, 5.615408, 16.588917], [2.775718, 2.804757, 8.292197], [2.724366, 2.789639, 16.59135], [5.622024, 5.63767, 4.144999], [5.574327, 5.617885, 12.438295], [5.528184, 5.610424, 20.739919], [2.787278, 2.805912, 4.146456], [2.752827, 2.796385, 12.438295], [2.72104, 2.794805, 20.751619], [2.783028, 5.598674, 2.156528], [2.737753, 5.574869, 10.442727], [2.694513, 5.570007, 18.747024], [0.028998, 2.855243, 2.111555], [0.008124, 2.828237, 10.397328], [-0.034446, 2.818206, 18.684197], [2.817351, 0.021627, 6.145312], [2.767901, 0.017902, 14.433864], [5.543415, 2.784083, 6.190711], [5.49753, 2.764534, 14.479263], [5.49625, 2.779137, 22.76364], [1.021278, 1.623579, 24.648095], [1.06084, 1.587387, 32.77053], [1.058638, 1.58886, 40.960008], [3.855518, 1.098995, 25.055847], [3.88234, 1.142027, 33.302034], [3.879252, 1.140818, 41.486263], [3.935468, 1.14786, 0.206679], [1.576051, 4.455554, 24.606911], [1.508859, 4.408887, 32.77053], [1.50881, 4.410232, 40.954995], [4.367755, 3.917026, 25.025887], [4.330358, 3.963527, 33.302034], [4.331325, 3.962015, 41.48447], [4.50521, 3.947011, 0.159094], [0.188512, -0.012739, 26.885037], [0.217542, 0.016753, 35.08283], [0.210263, 0.010209, 43.264059], [2.389432, 2.837821, 26.879083], [2.352156, 2.838253, 35.08283], [2.357, 2.844226, 43.267977], [1.055566, 1.588687, 29.179631], [1.06084, 1.587387, 37.39513], [1.051903, 1.593145, 45.557972], [3.876593, 1.128877, 28.677], [3.88234, 1.142027, 36.863626], [3.874894, 1.136682, 45.052341], [1.515358, 4.409668, 29.193829], [1.508859, 4.408887, 37.39513], [1.510321, 4.413211, 45.57408], [4.341843, 3.94877, 28.684746], [4.330358, 3.963527, 36.863626], [4.334148, 3.956773, 45.074626], [5.289987, 5.646757, 22.794531], [5.180244, 5.535364, 30.98699], [5.173656, 5.534161, 39.175926], [5.226474, 5.573426, 47.355587], [3.032682, 2.708309, 30.985203], [3.039042, 2.712661, 39.175926], [2.998965, 2.699951, 47.36508], [5.530125, 5.576126, 24.837491], [5.5171, 5.596957, 33.036282], [5.515092, 5.597092, 41.219827], [2.694619, 2.759856, 24.815893], [2.695599, 2.775457, 33.036282], [2.695017, 2.776306, 41.222217], [2.823386, 2.84032, 0.035461], [5.515004, 5.590442, 28.938568], [5.5171, 5.596957, 37.129378], [5.517291, 5.597719, 45.306697], [2.699964, 2.771622, 28.932956], [2.695599, 2.775457, 37.129378], [2.69154, 2.773865, 45.317822], [2.717372, 5.445544, 26.879175], [2.724088, 5.44483, 35.08283], [2.719212, 5.446417, 43.267199], [5.495678, 2.619901, 26.881936], [5.488612, 2.62333, 35.08283], [5.487672, 2.626215, 43.271124], [2.707298, -0.003576, 22.709262], [2.66831, 0.102558, 30.985345], [2.667112, 0.106084, 39.175926], [2.681495, 0.09826, 47.354484], [5.546747, 2.922392, 30.982572], [-0.097413, 2.927584, 39.175926], [-0.100566, 2.91767, 47.358161]]}}, "run_times": ["r²SCAN relaxation of a strained layer in the DFT code, 4 runs (20 atoms): 29 to 141 s each on 16 vCPUs (AMD EPYC, Intel Xeon).", "r²SCAN bands and permittivity of a strained layer in the DFT code, 2 runs (20 atoms): 100 to 140 s each on 16 vCPUs (AMD EPYC, Intel Xeon).", "r²SCAN, HSE06, dielectric-dependent hybrid and spin–orbit levels of a strained layer in the DFT code, 2 runs (20 atoms): 91 to 251 s each on 16 vCPUs (AMD EPYC).", "r²SCAN relaxation of the superlattice (120 atoms): 410 s on 16 vCPUs (Intel Xeon)."]}